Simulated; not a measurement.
{"formula": "Ca4NiO6", "space_group": "R-3c", "property": "relaxed structure and formation energy", "method": {"name": "r²SCAN+U (U = 2.4 eV on Ni)", "program": "dft", "known_error": "On oxides and halides with a U in our tests, it missed measured formation enthalpies by 0.03 eV per atom and volumes by 1% on average. Its competing phases and elements may have used any of our builds. Put on one zero, their energies agreed within 0.13 meV per atom in nine of ten, but about one magnetic run in fifty ended in another state."}, "notes": ["A learned potential took the relaxation's first steps, and DFT finished it. No distortion of lower symmetry was looked for, except any that an order of spins or orbitals brings, so the crystal may be unstable against one.", "The hull is built from a list of measured and predicted phases of these elements, in the same method. Most of those were relaxed by a learned potential and then loosely by DFT, which in a few left the potential's cell as it was.", "The energies of the metals with a U, and of O₂, F₂ and Cl₂, each have a shift that is fitted to measured formation enthalpies.", "A label such as Ca1 counts that element's sites, in the structure's order.", "The formation energy is relative to fcc Ca, Ni's fitted energy and O₂'s fitted energy.", "Our list of phases has no other structure of this formula, so none was compared.", "In a compound of low-spin Fe, Co or Ni without moments, the gap in r²SCAN+U can be too wide as well as too narrow."], "values": {"formation_energy_eV_per_atom": -2.644, "energy_above_hull_meV_per_atom": 4, "band_gap_eV": 1.87, "gap_is_direct": false, "least_direct_gap_eV": 1.96, "density_g_per_cm3": 3.96, "volume_Å3_per_atom": 12.02, "magnetic_order": "none", "dimensions_of_bonding": 3, "is_polar": false, "nearest_neighbours_Å": {"Ni–O": 1.91, "Ca–O": 2.28}, "neighbours": {"Ca1": "6 O at 2.28 Å [distorted CaO₆ trigonal prism]", "Ca2": "8 O at 2.41 to 2.57 Å", "Ni": "6 O at 1.91 Å [NiO₆ octahedron]", "O": "1 Ni at 1.91 Å and 5 Ca at 2.28 to 2.57 Å"}, "shortest_distances_of_other_pairs_Å": {"Ca–Ni": 2.77, "Ca–Ca": 3.38}, "lowest_mixture_of_other_formulas": [{"formula": "Ca3Ni2O6", "space_group": "R-3c", "share_of_atoms": 0.5, "formation_energy_eV_per_atom": -2.285, "structure_is_by_analogy": true}, {"formula": "CaO", "space_group": "Fm-3m", "share_of_atoms": 0.364, "formation_energy_eV_per_atom": -3.293, "structure_is_from": "the Materials Project"}, {"formula": "CaO2", "space_group": "C2/c", "share_of_atoms": 0.136, "formation_energy_eV_per_atom": -2.259, "structure_is_from": "OQMD"}], "energy_above_that_mixture_meV_per_atom": 4}, "structure": {"cell": {"a": 9.094, "c": 11.077}, "sites": [["Ca", "6a", 0, 0, 0.25], ["Ca", "18e", 0.3715, 0, 0.25], ["Ni", "6b", 0, 0, 0], ["O", "36f", 0.0297, 0.1847, 0.4005]], "relaxed_in": "r²SCAN+U (U = 2.4 eV on Ni)", "before_relaxation": {"source": "a guess, made by putting other elements into another crystal's structure, and relaxing or resizing it with learned potentials", "space_group": "R-3c", "cell": {"a": 9.12, "c": 11.06}, "sites": [["Ca", "6a", 0, 0, 0.25], ["Ca", "18e", 0.3705, 0, 0.25], ["Ni", "6b", 0, 0, 0], ["O", "36f", 0.029, 0.1847, 0.4002]]}}, "notes_on_the_results": {"notes": ["Through its 6 O, Ca1 shares faces with 2 Ni, edges with 9 Ca, and corners with 6 Ca (Ca–O–Ca 169°). Through its 8 O, Ca2 shares faces with 4 Ca and 2 Ni, edges with 7 Ca, and corners with 6 Ca and 2 Ni. Through its 6 O, Ni shares faces with 8 Ca, and corners with 6 Ca.", "The relaxed crystal is itself among the listed phases, one built by analogy with a form of Ca₄PdO₆.", "No moments survive from a start with parallel spins.", "Occupations of the d shells' natural orbitals, out of 1 for each spin, with U = 2.4 eV on Ni: Ni, 1.00 × 3, 0.54 × 2 in both spins.", "The band gap is indirect, from the zone-boundary point k = (0.5, 0.5, 0) to Γ. The least direct gap lies at Γ. Here k is in the reciprocal axes of the conventional cell."]}, "run_times": {"relaxation_and_ground_state": ["The learned potential PET-OMat, first guess at the structure, which DFT may not use (22 atoms): 10 s on 4 vCPUs (AMD EPYC).", "r²SCAN+U single point, 3 runs (22 atoms): from 20 s to 29 s (both of those: 32 k-points, spin-polarised) on 4 vCPUs (AMD EPYC), summing to 69 s.", "r²SCAN+U relaxation (22 atoms, 32 k-points, 5 steps): 17 s on 4 vCPUs (AMD EPYC).", "r²SCAN+U single point with band energies (22 atoms, 128 k-points, bands at 35 k-points): 8 s on 16 vCPUs (AMD EPYC).", "r²SCAN+U single point with band energies (22 atoms, 128 k-points, bands at 10 k-points): 24 s on 4 vCPUs (AMD EPYC).", "Together these used 10 vCPU-minutes."]}}